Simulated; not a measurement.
{"formula": "RbLaTiS4", "space_group": "P2_1/m", "property": "spin–orbit splittings at the band edges", "method": {"name": "r²SCAN with spin–orbit coupling", "program": "dft", "known_error": "In our tests on 11 semiconductors with no atom heavier than tellurium, r²SCAN's split-off energies were typically 5% under the measured ones (in Carrier and Wei, arXiv:cond-mat/0403409), while its gaps are usually too narrow, and its spin splittings have had only one test against measurement (Sakano et al., arXiv:1205.3005)."}, "notes": ["The bands, and so the gap, were made self-consistent with spin–orbit coupling, with no atom moved.", "The crystal has an inversion, which with time reversal keeps every level twofold, so no band's spins are split.", "Coordinates of k are in the reciprocal axes of the conventional cell.", "The remaining notes are on the crystal's structure and ground state.", "The gap in r²SCAN+rVV10 is typically 20 to 30% too narrow, by our tests."], "structure": {"cell": {"a": 6.837, "b": 6.68, "c": 8.998, "beta": 108.36}, "sites": [["Rb", "2e", 0.2229, 0.25, 0.4353], ["La", "2e", 0.2707, 0.25, 0.9479], ["Ti", "2e", 0.7152, 0.25, 0.8169], ["S", "2e", 0.9141, 0.25, 0.0671], ["S", "2e", 0.9181, 0.25, 0.6642], ["S", "4f", 0.5076, 0.007, 0.2167]], "relaxed_in": "r²SCAN+rVV10", "starting_structure": "a calculated one from the Alexandria database"}, "values": {"r²SCAN_gap_without_the_coupling_eV": 2.5, "r²SCAN_gap_with_the_coupling_eV": 2.5, "valence_top_at": "near k = (0.33, 0, 0.25)", "conduction_bottom_at": "near k = (0.25, 0, −0.02)", "valence_spin_splitting_meV": 0, "valence_spin_splitting_coefficient_α_eV_Å": 0, "conduction_spin_splitting_meV": 0, "conduction_spin_splitting_coefficient_α_eV_Å": 0}, "ground_state": {"method": "r²SCAN+rVV10", "program": "dft", "energy_above_hull_meV_per_atom": 12, "magnetic_order": "none"}, "notes_on_the_results": {"notes": ["Without the coupling, neither edge is a threefold level that lies clear of the other bands, so no split-off energy is given."]}, "run_times": {"this_property": ["r²SCAN single point, 2 runs (14 atoms): 6 s (24 k-points) and 12 s (96 k-points) on 4 vCPUs (AMD EPYC).", "r²SCAN single point with band energies, 2 runs (14 atoms, 24 k-points): 11 s (bands at 44 k-points) and 13 s (bands at 86 k-points) on 16 vCPUs (AMD EPYC).", "r²SCAN single point with band energies (14 atoms, 24 k-points, bands at 20 k-points): 12 s on 4 vCPUs (AMD EPYC).", "r²SCAN+SOC single point with band energies (14 atoms, 24 k-points, with a search for the band edges over many further k-points): 20 s on 16 vCPUs (AMD EPYC).", "Together these used 14 vCPU-minutes."]}}